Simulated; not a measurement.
{"step": "Al(Cp)* → Al* + (Cp)*", "abbreviations": {"Cp": "cyclopentadienyl, C5H5"}, "face": "Al₃Ta(110)", "about": "Part of a network of reactions for the thermal atomic layer deposition of Al3Ta on itself. The slab was cut from the crystal at rev-vdW-DF2's lattice (a = 3.846, c = 8.550 Å), and is 8.1 Å thick, with its lowest 57% of atoms held and Al outermost. In rev-vdW-DF2 it had the lowest surface energy of 23 endings of 9 low-index faces that aren't polar, each in its smallest cell, at chemical potentials midway between those of the film's equilibria with its two neighbouring solids. In rev-vdW-DF2's tests of this slab with Cl, CO and an adatom, a finer k-mesh than the energies' moved an energy of adsorption by up to 0.01 eV (0.7%), a wider cell (where the site was the same) by 0.01 eV (0.6%), and more held layers by 0.04 eV (2.3%), where the percentages are of those energies' mean size.", "method": "Plane-wave PAW DFT in our DFT code. rev-vdW-DF2 made the structures and vibrations, from starts that learned potentials proposed, and r²SCAN+rVV10, optB88-vdW and RPBE are single points on those structures. optB88-vdW is close kin to rev-vdW-DF2, so their agreement shows little, and RPBE has no dispersion, so it binds large fragments too weakly. A star marks what is adsorbed. Each fragment is alone in its cell on a clean face, where a film that grows is crowded and rough. Energies are electronic, with no zero-point energy unless they say so. The slab is Al66Ta18, with its lowest 48 atoms held, in a cell of 1.40 nm² by 25 Å, with a dipole correction. Its k-mesh is 2×2 shifted for structures and 3×3 for energies, which are extrapolated from a Gaussian smearing of 0.2 eV. Each energy had a search for lower electronic states. rev-vdW-DF2's also tested for a magnet, and the other methods have spin only where it found one. Wavenumbers are with the slab held still, so by the reduced mass the stretch of a bond to one of its atoms is too low, by up to about half where that atom is much the lighter. Reactants and products are each at their lowest found, and apart, from runs that aren't among those timed here. Free molecules and solids were relaxed in rev-vdW-DF2 too, in cells and meshes of their own, and each method has one cutoff for them and the slab. Atoms count as bonded within 1.22 times the sum of their covalent radii plus 0.1 Å, and hollows of different stacking aren't told apart.", "search": "The learned potential PET-MAD began 32 scans, and refined the lowest, which it also tried at 24 other places. Another learned potential climbed from 32 copies of the lowest tops. DFT tried 3 of the lowest paths, and a lower one may exist. Moves between sites and conformers are taken to be faster than the step. One calculator jumped between all these structures, which is the likely cause of any warning on its trajectory's energy.", "known_errors": ["Against 15 barriers of small molecules on Ru, Rh, Ir and NiAl, derived from measurements (three are those of functionals that match molecular beams, one of them RPBE), the mean absolute error was 0.41 eV (46% of the mean size) in rev-vdW-DF2, 0.50 (55%) in r²SCAN+rVV10, 0.35 (39%) in optB88-vdW and 0.16 (18%) in RPBE. On average rev-vdW-DF2 put the 7 from the gas 0.56 eV (77%) too low, the 5 splittings on the surface 0.29 eV (31%) too low and the 3 recombinations 0.28 eV (22%) too high. In rev-vdW-DF2, 29 differences between them of over 0.2 eV (0.87 on average) were 58% off, and 86% had the right sign. So rev-vdW-DF2 missed our pass mark (0.2 eV and 25%, with differences under 50% off and 85% right in sign). RPBE met it. Trends between faces are barely tested. No measured case had a halogen, a precursor or a large ligand, or was on Mo or a silicide.", "In all 26 whole reactions that were checked against tabulated enthalpies (of metal halides, carbonyls and RuO₄), all four methods put the way from the gaseous precursor to the film too far uphill, by a mean 1.6 to 1.9 eV a molecule (47% to 57% of the mean size). Their spread doesn't show this error, and how it's shared among the steps is unknown.", "A random 162 steps were searched again on PET-MAD alone, about three times as hard and from another seed. In rev-vdW-DF2 its top was over 0.1 eV lower (about 14% of a typical barrier) in 24, and that much higher in 11. Only 10 of the lower ones were converged saddles that lead to the products, and those were at most 0.5 eV lower.", "As a test of the program alone, VASP made r²SCAN+rVV10 single points on the same structures for 1099 steps of smaller fragments without spin. Its barriers differed from our DFT code's by a mean 0.004 eV (0.6% of their mean size), and by at most 0.03."], "outcome": "The top is a saddle that was converged on DFT's forces, with a negative curvature along its mode. DFT relaxations from its two sides gave the structures before and after it. Those could stop at 0.05 eV/Å, so either may be a shelf and no true minimum.", "top_above_the_reactants_eV": {"rev-vdW-DF2": 0.36, "r²SCAN+rVV10": 0.41, "optB88-vdW": 0.37, "RPBE": 0.33, "range": "0.08 eV, 22% of their mean size (0.05 eV without RPBE)"}, "top_above_the_free_molecule_eV": {"rev-vdW-DF2": -1.07, "r²SCAN+rVV10": -1.25, "optB88-vdW": -1.0, "RPBE": -0.27, "range": "0.98 eV, 109% of their mean size (0.25 eV without RPBE)", "signs": "agree"}, "reaction_energy_eV": {"rev-vdW-DF2": -0.14, "r²SCAN+rVV10": -0.07, "optB88-vdW": -0.15, "RPBE": -0.2, "range": "0.13 eV, 93% of their mean size (0.08 eV without RPBE)", "signs": "agree"}, "rates": {"about": "By transition-state theory, at kT/h over the highest in free energy of the top and the two sides, with no tunnelling, diffusion or count of equivalent paths. Where two fragments meet, a constant is per site, and is to be multiplied by both coverages. The adsorbate's atoms vibrate harmonically on a rigid slab, with imaginary modes and those under 50 cm⁻¹ raised to that, which understates the entropy of what is loosely bound.", "°C": [200, 300, 400], "forward": {"rev-vdW-DF2_zero_point_change_to_the_top_eV": -0.03, "rev-vdW-DF2_prefactor_over_the_top_at_300_°C_per_s": "5.1e+12", "log10_rate_constant_per_s": {"rev-vdW-DF2": [9.1, 9.8, 10.3], "r²SCAN+rVV10": [8.6, 9.4, 9.9], "optB88-vdW": [9.1, 9.7, 10.2], "RPBE": [9.5, 10.1, 10.5], "range": [0.9, 0.7, 0.6], "range_without_RPBE": [0.5, 0.4, 0.4]}}, "backward": {"rev-vdW-DF2_zero_point_change_to_the_top_eV": -0.01, "rev-vdW-DF2_prefactor_over_the_top_at_300_°C_per_s": "3.0e+12", "log10_rate_constant_per_s": {"rev-vdW-DF2": [7.3, 8.2, 8.9], "r²SCAN+rVV10": [7.5, 8.4, 9.0], "optB88-vdW": [7.1, 8.0, 8.7], "RPBE": [6.9, 7.9, 8.6], "range": [0.6, 0.5, 0.4], "range_without_RPBE": [0.4, 0.4, 0.3]}}, "from_the_gas": {"about": "Of an ideal gas that is trapped at every collision, and then either leaves or takes this step, on 15 sites a nm².", "collisions_per_site_and_s_at_10_Pa": [8400.0, 7600.0, 7100.0], "log10_chance_per_collision": {"rev-vdW-DF2": [0.0, 0.0, 0.0], "r²SCAN+rVV10": [0.0, 0.0, 0.0], "optB88-vdW": [0.0, 0.0, 0.0], "RPBE": [-1.2, -1.6, -1.8], "range": [1.2, 1.6, 1.8], "range_without_RPBE": [0.0, 0.0, 0.0]}}}, "in_rev-vdW-DF2": {"apart": {"Al(Cp)*": "Al to 4 Al and 1 Ta", "Al*": "Al to 5 Al", "(Cp)*": "C to 1 Al (×2)"}, "along_the_path": {"before": {"eV_against_the_top_on_the_structures_mesh": -0.36, "parting_Al1–C10_Å": 2.13, "bonded": "Al to 4 Al and 1 Ta"}, "top": {"eV_against_the_top_on_the_structures_mesh": 0.0, "parting_Al1–C10_Å": 2.34, "bonded": "Al to 3 Al and 1 Ta; C to 1 Al"}, "after": {"eV_against_the_top_on_the_structures_mesh": -0.26, "parting_Al1–C10_Å": 3.38, "bonded": "Al to 5 Al; C to 1 Al (×2)"}}, "at_the_top": {"bonds_to_the_slab_Å": {"Al1–Al(s)": [2.55, 2.6, 2.79], "Al1–Ta(s)": [2.96], "C6–Al(s)": [2.3]}, "own_bonds_Å": {"C2–C4": 1.39, "C4–C6": 1.45, "C6–C8": 1.42, "Al1–C10": 2.34, "C2–C10": 1.45, "C8–C10": 1.41}, "bader_charge_e": -0.54, "bader_charges_e": {"Al1": 0.2, "C2": -0.12, "C4": -0.11, "C6": -0.36, "C8": -0.04, "C10": -0.33}, "work_function_eV": {"clean": 4.01, "with_it": 3.83}, "d_band_centre_of_the_bonded_atoms_when_clean_eV": 0.47, "largest_move_of_a_slab_atom_Å": 0.16, "wavenumbers_cm-1": "40i 51 60 73 136 161 200 232 279 560 575 696 715 754 814 818 847 858 968 1001 1039 1043 1096 1235 1328 1349 1398 1425 3089 3091 3109 3126 3136", "structure_Å": "Al1 0.00 0.00 1.31; C2 -0.56 2.08 3.00; H3 0.47 2.36 3.21; C4 -1.55 2.94 2.53; H5 -1.44 4.01 2.32; C6 -2.79 2.20 2.43; H7 -3.77 2.66 2.44; C8 -2.52 0.87 2.87; H9 -3.25 0.07 2.96; C10 -1.15 0.77 3.19; H11 -0.71 -0.03 3.79; Ta(s) -1.52 0.04 -1.24; Al(s) 1.22 0.00 -1.21; Al(s) -0.15 -2.23 0.08; Al(s) -0.15 2.27 0.03; Al(s) -2.92 2.15 0.13"}}, "notes": ["No barrier was sought between the gas and its adsorbed state."], "run_times": ["a search for a fragment's poses with the learned potential PET-MAD (95 atoms): 499 s on 16 vCPUs (AMD EPYC).", "a search for a step's saddles with the learned potential PET-MAD (95 atoms): 1,914 s on 16 vCPUs (Intel Xeon).", "rev-vdW-DF2 search for a saddle and its ends in our DFT code, with the learned potential PET-MAD choosing the steps, 2 runs (95 atoms): 453 to 1,153 s each on 16 vCPUs (AMD EPYC).", "rev-vdW-DF2 relaxation of a slab in our DFT code (84 atoms): 35 s on 16 vCPUs (AMD EPYC).", "rev-vdW-DF2 single point on a slab in our DFT code, with a search for lower electronic states, 3 runs (84 to 95 atoms): 18 to 278 s each on 16 vCPUs (AMD EPYC).", "r²SCAN+rVV10 single point on a slab in our DFT code, with a search for lower electronic states, 2 runs (84 to 95 atoms): 126 to 499 s each on 16 vCPUs (AMD EPYC, Intel Xeon).", "optB88-vdW single point on a slab in our DFT code, with a search for lower electronic states, 2 runs (84 to 95 atoms): 29 to 58 s each on 16 vCPUs (AMD EPYC).", "RPBE single point on a slab in our DFT code, with a search for lower electronic states, 2 runs (84 to 95 atoms): 28 to 44 s each on 16 vCPUs (AMD EPYC).", "searches for saddles and their ends with a learned potential, and not DFT (95 atoms): 8 s on one shared H100.", "rev-vdW-DF2 force constants of an adsorbate by finite differences in our DFT code, 2 runs (95 atoms): 666 to 700 s each on 16 vCPUs (AMD EPYC)."]}